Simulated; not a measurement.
{"formula": "KCeMo2O8", "space_group": "P-3m1", "property": "relaxed structure and formation energy", "method": {"name": "r²SCAN+U (U = 1 eV on Ce and 2.7 eV on Mo)", "program": "dft", "known_error": "On oxides and halides of Ce and uranium in our tests, it missed measured formation enthalpies by 0.04 eV per atom on average."}, "notes": ["A learned potential took the relaxation's first steps, and DFT finished it. No distortion of lower symmetry was looked for, except any that an order of spins or orbitals brings, so the crystal may be unstable against one.", "The hull is built from a list of measured and predicted phases of these elements, in the same method. Most of those were relaxed by a learned potential and then loosely by DFT, which in a few left the potential's cell as it was.", "The energies of the metals with a U, and of O₂, F₂ and Cl₂, each have a shift that is fitted to measured formation enthalpies.", "A label such as O1 counts that element's sites, in the structure's order.", "The formation energy is relative to bcc K, Ce's fitted energy, Mo's fitted energy and O₂'s fitted energy.", "The electrons with a U may settle in several states, and this is the lowest that a search found in this cell. The moment on Ce is the spin alone, without the orbital moment, which opposes the spin and is usually larger.", "In our tests on UO₂, CeO₂ and CeF₃, the gap in r²SCAN+U was about 1 to 3 eV too narrow (against the measured gaps in Chen and Kaltsoyannis, J. Phys. Chem. C 126, 11426, 2022; Lukens et al., Chemical Science, 2023; and Itoh et al., Journal of Luminescence, 2009).", "r²SCAN+U can choose the wrong magnetic order, or give one to a crystal that really has none."], "caution": "Some of these results are doubtful; see the notes after them.", "values": {"formation_energy_eV_per_atom": -2.483, "energy_above_hull_meV_per_atom": 50, "band_gap_eV": 1.45, "gap_is_direct": true, "least_direct_gap_eV": 1.45, "density_g_per_cm3": 3.47, "volume_Å3_per_atom": 19.88, "magnetic_order": "ferromagnetic", "kind_of_order_is_decided_in_this_method": false, "net_moment_μB_per_formula_unit": 1.0, "dimensions_of_bonding": 3, "is_polar": false, "nearest_neighbours_Å": {"Mo–O": 1.72, "Ce–O": 2.37, "K–O": 2.87}, "neighbours": {"K": "12 O (6 at 2.87 and 6 at 3.49 Å)", "Ce": "6 O at 2.37 Å [CeO₆ octahedron, angles 83 to 97°]", "Mo": "4 O (1 at 1.72 and 3 at 1.78 Å) [MoO₄ tetrahedron]", "O1": "1 Mo at 1.72 Å and 3 K at 3.49 Å", "O2": "1 Mo at 1.78 Å, 1 Ce at 2.37 Å and 1 K at 2.87 Å"}, "shortest_distances_of_other_pairs_Å": {"K–Ce": 3.76, "K–Mo": 3.86}, "lowest_mixture_of_other_formulas": [{"formula": "K2Mo2O7", "space_group": "P-1", "share_of_atoms": 0.458, "formation_energy_eV_per_atom": -2.135, "structure_is_from": "the Materials Project"}, {"formula": "Ce2Mo3O12", "space_group": "C2/c", "share_of_atoms": 0.354, "formation_energy_eV_per_atom": -2.624, "structure_is_from": "the Materials Project"}, {"formula": "CeO2", "space_group": "Fm-3m", "share_of_atoms": 0.125, "formation_energy_eV_per_atom": -3.768, "structure_is_from": "the Materials Project"}, {"formula": "MoO2", "space_group": "P4_2/mnm", "share_of_atoms": 0.062, "formation_energy_eV_per_atom": -2.052, "structure_is_from": "the Materials Project"}], "energy_above_that_mixture_meV_per_atom": 25}, "structure": {"cell": {"a": 6.05, "c": 7.525}, "sites": [["K", "1a", 0, 0, 0], ["Ce", "1b", 0, 0, 0.5], ["Mo", "2d", "1/3", "2/3", 0.2179], ["O", "2d", "1/3", "2/3", -0.0106], ["O", "6i", 0.1725, 0.8275, 0.296]], "relaxed_in": "r²SCAN+U (U = 1 eV on Ce and 2.7 eV on Mo)", "before_relaxation": {"source": "a calculated one from the Alexandria database", "space_group": "P-3m1", "cell": {"a": 6.124, "c": 7.674}, "sites": [["K", "1a", 0, 0, 0], ["Ce", "1b", 0, 0, 0.5], ["Mo", "2d", "1/3", "2/3", 0.2287], ["O", "2d", "1/3", "2/3", 0.0008], ["O", "6i", 0.1711, 0.8289, 0.306]]}}, "notes_on_the_results": {"notes": ["The lowest orders that were compared lie within 1 meV per magnetic atom of each other, so in this method the crystal would order only below about 10 K, if at all, unless other pairs of spins couple more strongly.", "Through its 6 O, Ce shares corners with 6 Mo. Through its 4 O, Mo shares corners with 3 Ce. That count leaves out K.", "The crystal lies 50 meV per atom above another structure of this formula, one from the Materials Project in space group I-4. That structure has a formation energy of −2.533 eV per atom and 14.6 Å³ per atom, and is listed with 12 atoms in its primitive cell. On its own mesh of k-points, that structure's gap is 1.6 eV in r²SCAN+U (a full calculation may find another magnetic order, and a gap that differs by about 1 eV).", "The relaxed crystal is itself among the listed phases, one built by analogy with a form of KLuMo₂O₈.", "The magnetic order is undecided, since the lowest states are too close to rank with confidence.", "Occupations of the f and d shells' natural orbitals, out of 1 for each spin, with U = 1 eV on Ce and 2.7 eV on Mo: Ce, majority 1.00, 0.03 × 3, 0.01 × 3 and minority 0.03 × 2, 0.02, 0.01 × 3, 0.00; Mo, 0.41, 0.40 × 2, 0.38 × 2 in both spins.", "The band gap is direct, at Γ. Both edges of the gap belong to the majority spin. The valence bands are as high at K, to within 0.01 eV."]}, "run_times": {"relaxation_and_ground_state": ["The learned potential PET-MAD, first guess at the structure, which DFT may not use (12 atoms): 22 s on 4 vCPUs (Intel Xeon).", "r²SCAN+U single point, 10 runs: from 13 s (12 atoms, 18 k-points, spin-polarised, light settings) to 61 s (24 atoms, 18 k-points, spin-polarised, light settings) on 4 vCPUs (Intel Xeon), summing to 5.1 min.", "r²SCAN+U single point, 2 runs (24 atoms, spin-polarised): 31 s (32 k-points, light settings) and 75 s (72 k-points) on 16 vCPUs (Intel Xeon).", "r²SCAN+U search for the lowest filling of the orbitals, 2 runs (12 atoms, 18 k-points, spin-polarised, light settings): 15 to 20 s each on 4 vCPUs (Intel Xeon).", "r²SCAN+U relaxation (12 atoms, 100 k-points, spin-polarised, 5 steps): 49 s on 16 vCPUs (Intel Xeon).", "r²SCAN+U single point with band energies (12 atoms, 144 k-points, bands at 39 k-points, spin-polarised): 22 s on 16 vCPUs (Intel Xeon).", "r²SCAN+U single point with band energies (12 atoms, 144 k-points, bands at 7 k-points, spin-polarised): 57 s on 4 vCPUs (Intel Xeon).", "Together these used 75 vCPU-minutes."]}}